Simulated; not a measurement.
{"formula": "Ba2GeAs2", "space_group": "P2_1/c", "property": "point defect", "of": {"defect": "Se on As's site", "site": ["As", "4e", 0.2363, 0.6003, 0.6637]}, "method": {"name": "DD-RSH-CAM supercell at one k-point, with the atoms held where r²SCAN+rVV10 left them after a search in PBEsol, and corrected for its size", "program": "VASP 6.6.1, with our DFT code for the band gap and the permittivities, and pydefect 0.10.1 for the correction", "known_error": "Seventeen donors' levels were 0.19 eV from measured ones on average, but the six deeper than 0.1 eV were 0.4 off and the worst 1.7."}, "notes": ["Charges from +3 to −1 were calculated, in a supercell of 60 atoms whose images lie 9.7 Å apart. There, at one mean-value k-point, away from Γ, VASP relaxed 16 defect structures with PBEsol, and then, with r²SCAN+rVV10, the best at each charge that the defect held. A relaxation stops, often at its first step in the second functional, once it is predicted to gain under 4 meV more in the first or 8 meV in the second, and that gain is counted. One that runs out of steps may have up to 50 meV left. The size correction (after Kumagai and Oba) uses a static permittivity of 14.9 to 18.9 by axis. Of two sites it is on the one that is lowest at a charge of +1, by 0.01 eV in PBEsol. Its other charges were started only there, and on another site its levels may differ.", "Only the nearest neighbours are listed, so longer bonds may be left out."], "caution": "Some of these results are doubtful; see the notes after them.", "structure": {"cell": {"a": 8.743, "b": 9.69, "c": 7.662, "beta": 106.04}, "sites": [["Ba", "4e", 0.0034, 0.1418, 0.2577], ["Ba", "4e", 0.4824, 0.6625, 0.1022], ["Ge", "4e", 0.3604, 0.0318, 0.9756], ["As", "4e", 0.2363, 0.6003, 0.6637], ["As", "4e", 0.2436, 0.099, 0.6671]], "relaxed_in": "r²SCAN+rVV10", "starting_structure": "a calculated one from the Materials Project"}, "values": {"host_band_gap_eV": 0.99, "stable_charges": null, "transition_levels": [{"charges": "+1/-1", "above_valence_band_eV": null, "below_conduction_band_eV": null}]}, "ground_state": {"method": "r²SCAN+rVV10", "program": "our DFT code", "energy_above_hull_meV_per_atom": 0, "magnetic_order": "none"}, "notes_on_the_results": {"notes": ["VASP then ran DD-RSH-CAM on two of the defect's structures and on the perfect cell, with the atoms held. Those are the states that were stable in r²SCAN or might become so, and the hybrid hasn't tested any other charge. The valence-band top is the perfect cell's highest level, moved by r²SCAN's step from its k-point to the true top, and the gap of 1.0 eV is DD-RSH-CAM's by our DFT code. DD-RSH-CAM's share of exact exchange falls from 100% at short range to 10% at long range, which is the inverse of the crystal's electronic permittivity, and is half way between at 0.4 Å.", "As the Fermi level rises through the gap, the defect's charge seems to go from +1 to −1. (+1/−1) isn't settled: at a charge of 0, the search for a trapped electron found only one that has at most a quarter of its orbital on any one atom, and whose depth this method can't give. Whatever that state's energy, the charges +1 and −1 cross 0.83 eV above the valence-band top and 0.17 eV below the conduction-band bottom, so the donor level is at least that deep. The charge of −1 may not be stable at all, since the state at a charge of 0 may lie lower.", "Counting from the valence-band top, the study from r²SCAN+rVV10's energies, in HSE06's gap of 0.9 eV, has (+1/−1) unsettled at 0.66 eV.", "At a charge of +1, it has 1 Ge at 2.49 Å, where As had 1 Ge at 2.40 Å. At a charge of −1, it has 6 Ba at 3.12 to 3.75 Å and 1 Ge at 3.17 Å, where As had 1 Ge at 2.40 Å and 4 Ba at 3.27 to 3.65 Å, and lies 0.6 Å off the site.", "The remaining notes are on the crystal's structure and ground state.", "At its size, the gap in r²SCAN+rVV10 is typically 20 to 40% too narrow, by our tests, and can be under half the real one."]}, "run_times": {"this_property": ["Our DFT code, r²SCAN DFPT permittivity and Born charges with their ground state (20 atoms, 40 k-points, further k-points of its own for the field's response): 8 s on one H100 GPU.", "Our DFT code, RPA@r²SCAN dielectric matrix at one q-point with its ground state (20 atoms, 1 k-point, 2,603 empty bands, 100 eV screening cutoff): 2.0 min on 16 vCPUs (AMD EPYC).", "Our DFT code, DD-RSH-CAM single point (20 atoms, 24 k-points): 3.7 min on 32 vCPUs (AMD EPYC).", "Our DFT code, DD-RSH-CAM's screened stand-in single point with band energies (20 atoms, 24 k-points, bands at 2 k-points): 4.7 min on 32 vCPUs (AMD EPYC).", "Our DFT code, r²SCAN single point (20 atoms, 16 k-points): 16 s on 4 vCPUs (AMD EPYC).", "Our DFT code, r²SCAN single point (20 atoms, 72 k-points): 14 s on 16 vCPUs (AMD EPYC).", "Our DFT code, r²SCAN single point with band energies, 3 runs (20 atoms, 40 k-points): from 13 s (bands at 29 k-points) to 34 s (bands at 99 k-points) on 16 vCPUs (AMD EPYC), summing to 62 s.", "Our DFT code, HSE06 single point with band energies (20 atoms, 24 k-points, bands at 3 k-points): 4.5 min on 32 vCPUs (AMD EPYC).", "Our DFT code, r²SCAN single point with band energies (20 atoms, 36 k-points, bands at 4 k-points): 10 s on 16 vCPUs (Intel Xeon).", "Our DFT code, r²SCAN DFPT Γ-point phonons, permittivity and Born charges with their ground state (20 atoms, 40 k-points, further k-points of its own for the field's response): 3.9 min on 16 vCPUs (AMD EPYC).", "pydefect, finite-size charge corrections, 35 runs: 2 to 4 s each on 4 vCPUs (AMD EPYC), summing to 93 s.", "Its runs, timed or not, include those on the perfect crystal, and the semilocal search for the defect's structures."]}}